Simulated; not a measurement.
{"formula": "TlCeCu2Cl8", "space_group": "Cmmm", "property": "magnetic ground state among collinear orders", "method": {"name": "r²SCAN+U (U = 1 eV on Ce)", "program": "dft", "known_error": "On oxides and halides of Ce and uranium we have tested it on only two measured magnets, which are too few to give its error."}, "notes": ["The moments are spins alone, and a site's is that within a sphere whose radius is about 0.4 of its atom's shortest bond.", "A label such as Cl1 counts that element's sites, in the structure's order.", "The values with spin–orbit coupling rest on a further run, with no atom moved and the spins started along c. All the others leave it out.", "r²SCAN binds monovalent Cu in halides too weakly against divalent Cu and the metal, by 0.3 to 0.5 eV for each Cu atom in our tests against measurement. So it makes the real CuCl, CuBr and CuI unstable, and halides with less Cu too stable."], "caution": "Some of these results are doubtful; see the notes after them.", "structure": {"cell": {"a": 7.617, "b": 9.852, "c": 9.31}, "sites": [["Tl", "2a", 0, 0, 0], ["Ce", "2d", 0, 0, 0.5], ["Cu", "4l", 0, 0.5, 0.1608], ["Cl", "4i", 0, 0.3279, 0], ["Cl", "4j", 0, 0.2564, 0.5], ["Cl", "8o", 0.238, 0, 0.283]], "relaxed_in": "r²SCAN+U (U = 1 eV on Ce)", "starting_structure": "a calculated one from the Alexandria database"}, "values": {"magnetic_order": "antiferromagnetic", "kind_of_order_is_decided_in_this_method": true, "net_moment_μB_per_formula_unit": 0.0, "site_moments_μB": {"Cu": [0.35, -0.35], "Cl1": [0.09, -0.09]}, "with_spin_orbit": {"sizes_of_spin_moments_μB": {"Cu": 0.35}}, "without_it_on_the_same_k_points": {"sizes_of_spin_moments_μB": {"Cu": 0.35}}, "list_of_orders": [{"order": "the ground state's order (spins opposed in none of the Cu–Cu pairs at 3.00 Å, half at 6.24 Å and all at 6.32 Å)", "energy_meV_per_magnetic_atom": -2.7}, {"order": "spins opposed in none of the Cu–Cu pairs at 3.00 Å, half at 6.24 Å and none at 6.32 Å", "energy_meV_per_magnetic_atom": -2.5}, {"order": "spins opposed in none of the Cu–Cu pairs at 3.00 Å, all at 6.24 Å and none at 6.32 Å", "energy_meV_per_magnetic_atom": -0.1}, {"order": "parallel spins", "energy_meV_per_magnetic_atom": 0}, {"order": "spins opposed in all of the Cu–Cu pairs at 3.00 Å, half at 6.24 Å and all at 6.32 Å", "energy_meV_per_magnetic_atom": 81}]}, "ground_state": {"method": "r²SCAN+U", "program": "dft", "energy_above_hull_meV_per_atom": 135}, "notes_on_the_results": {"notes": ["By their coarse meshes of k-points, the list's energies can be several meV off.", "Spins are parallel out to 2.99 Å, and opposed in half of the Cu–Cu pairs at 6.23 Å and in all at 6.32 Å. The spins form (111) layers 1.6 to 3.4 Å apart, two up and two down.", "This is the lowest state found from 13 collinear starts. The list's distances and energies, per Cu, are from rougher runs with fewer k-points, on the structure relaxed from parallel spins. With the two compared states relaxed and with the full k-points, this state lies 2.8 meV per Cu below parallel spins. The list leaves out further states, from +0.2 up. In the list, the state at +81 is a metal.", "The crystal has moments on Cu, which has no U, and in our tests on such compounds the gap in r²SCAN+U was typically a third of HSE06's."]}}